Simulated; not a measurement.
{"material": "amorphous SiO₂/largely crystalline HfO₂ with an oxide layer of 75% Ba and 25% Nb", "family": "dipole layers between amorphous silica and largely crystalline hafnia", "design": {"dopant": "Nb", "codopant": "Ba", "share": 75}, "added_cations_1e14_per_cm2": {"Ba": 5.44, "Nb": 1.81}, "method": "Learned potentials made this structure. NEP89 quenched the two films, and PET-MAD relaxed them, and then, with every mass set to 25 u, melted the middle of the stack at 5000 K, held it at 3200 K for 4.5 ps, cooled it to 1400 K in 9 ps and then to 100 K, and relaxed it. r²SCAN at 500 eV (PAW, Γ point, dipole correction) then relaxed it for up to 12 steps, towards 0.12 eV/Å. Atoms tagged 0 stayed where the potentials put them, and those tagged 2 moved as one body. The undoped stacks' and crystalline oxides' values were calculated beforehand in the DFT code, with the same PAW files. A threshold shift is the vacuum step of a blank, which is the same stack with a layer of HfO₂, less this stack's.", "check_against_measurements": "This method missed its check: for six elements, differences between mean shifts were 0.32 V off, where 0.25 was allowed and predicting no change gives 0.44. That supports a large change's direction, and not its size. The other quantities are unchecked. No measured shift was compared for Ba. No measured shift was compared for Nb.", "limits": "There is no silicon channel, gate metal or fixed charge, and the layer was put at the interface by hand. The potentials have no explicit long-range electrostatics. PET-MAD's energies favour large dipoles more than r²SCAN's do, so it probably exaggerates differences between layers. The slab's free faces can set its gap. The melt's height is fixed by an assumed volume for each oxide, which the added thickness mostly repeats.", "note": "This is one small glass. Its step scatters from glass to glass by 0.6 to 1.2 V, depending on the layer, so only the mean of many is a prediction. A state's shares are as the DFT code divides it among the atoms, and another division would give other shares.", "zero_of_the_shifts": "The blank only adds HfO₂ to HfO₂, which should shift nothing, yet its vacuum step lies 0.26 ± 0.05 V from that of the stack with no layer, for an unknown cause. So the zero of these shifts is unsure by about that much, and those from the blank were mostly more negative than the measured ones.", "threshold_shift_of_all_cells_V": {"mean": -1.18, "standard_error": 0.075, "cells": 127, "mean_from_the_stack_with_no_layer": -0.92}, "r2SCAN": {"vacuum_step_hafnia_less_silica_eV": -1.469, "slab_gap_eV": 3.712, "highest_filled_state_shares": {"O": 0.94, "Si": 0.04, "Hf": 0.0, "Nb": 0.0, "Ba": 0.01}, "lowest_empty_state_shares": {"O": 0.4, "Si": 0.0, "Hf": 0.59, "Nb": 0.01, "Ba": 0.0}, "threshold_shift_V": -0.157, "largest_force_left_eV_per_angstrom": 0.071, "dopants": {"Ba": {"effective_coordination_number": 6.04, "oxygen_bond_angstrom": 2.701, "share_of_its_oxygens_on_Si": 0.33, "share_of_its_oxygens_on_Hf": 0.56}, "Nb": {"effective_coordination_number": 3.92, "oxygen_bond_angstrom": 1.854, "share_of_its_oxygens_on_Si": 0.12, "share_of_its_oxygens_on_Hf": 0.38}}, "Si_O_Si_bridges": 45, "oxygens_on_one_Si": 6, "O_O_bonds": 0}, "structure_from_the_learned_potentials": {"cell_angstrom": [10.5, 10.5, 30.0], "elements": "O O O Si O Si Si Si O O O O O O Si O Si Si O O O O O O Si O Si O O Si Si Si O Si O O O Si Si O O O O O O O O Si O O O Si O Si O O O O O O Si O Si O Si O Si O Si O Si O O O O O O O Hf O O O O O O Hf Hf Hf O Hf O Hf O O Hf O O O O O O O O O O Hf O O Hf O O O O Hf O Hf Hf O O O O Hf O Hf O O Hf O O O Hf Hf O O Hf Hf Hf Hf O Hf Hf O O Hf O O O Nb Ba O O Nb Ba O Ba O O Ba Ba O O Ba O", "tags": "1010001111111110011110001100010101011111001110111010111000000010011100001121121121221222111112221212112112221122111122222121122111112122222122211111111111111111111", "positions_angstrom": [[5.808, 7.701, 11.566], [4.009, 0.845, 5.875], [1.476, 2.048, 12.123], [4.506, 9.771, 5.99], [3.148, 3.468, 6.343], [2.521, 4.906, 6.939], [3.436, 4.894, 9.872], [8.953, 3.007, 9.368], [7.879, 8.846, 14.831], [10.04, 6.12, 10.944], [7.571, 3.332, 10.081], [1.537, 7.193, 12.356], [2.138, 5.55, 10.547], [8.582, 7.595, 12.598], [6.721, 2.819, 11.344], [4.399, 2.02, 8.235], [7.486, 9.611, 6.182], [4.093, 1.982, 9.88], [3.058, 0.61, 13.562], [3.248, 0.828, 10.703], [5.442, 10.044, 12.639], [7.993, 0.663, 6.04], [10.472, 0.589, 6.425], [8.596, 8.468, 5.768], [5.139, 9.196, 11.36], [7.527, 6.275, 10.446], [9.773, 7.464, 6.323], [3.448, 8.718, 5.279], [9.188, 4.302, 8.453], [2.36, 0.709, 12.12], [3.411, 1.947, 6.938], [8.773, 7.11, 11.055], [0.634, 7.739, 5.434], [0.198, 2.975, 12.031], [2.069, 1.305, 7.596], [2.345, 8.642, 16.144], [1.414, 9.874, 11.934], [8.954, 8.797, 13.631], [0.976, 5.826, 11.613], [4.859, 5.461, 10.412], [2.666, 6.396, 6.231], [0.243, 10.16, 8.821], [9.148, 8.444, 10.19], [3.27, 3.337, 10.194], [0.671, 4.481, 12.487], [9.349, 5.873, 6.25], [5.664, 9.79, 9.938], [1.961, 8.464, 11.374], [1.291, 8.118, 9.947], [8.902, 1.745, 8.319], [5.474, 2.04, 10.659], [9.834, 4.478, 6.964], [3.563, 8.62, 11.332], [8.51, 1.19, 13.212], [10.085, 2.877, 10.534], [1.863, 9.152, 7.119], [10.144, 7.732, 7.9], [6.03, 9.548, 5.409], [9.42, 3.087, 6.159], [0.948, 4.583, 7.113], [9.185, 1.55, 6.719], [3.348, 5.159, 8.296], [5.95, 6.648, 10.338], [7.209, 9.273, 7.745], [2.166, 7.961, 6.005], [7.522, 1.522, 11.998], [10.432, 8.621, 9.214], [6.304, 3.772, 12.514], [1.078, 0.036, 7.481], [4.611, 9.432, 7.588], [5.838, 8.989, 8.543], [5.655, 7.423, 8.931], [0.125, 2.507, 19.035], [8.664, 9.188, 19.711], [1.648, 4.306, 24.668], [3.996, 6.179, 15.492], [3.111, 10.069, 18.825], [4.087, 0.797, 24.718], [7.161, 10.1, 16.336], [8.225, 1.029, 20.479], [1.683, 2.56, 22.712], [0.632, 6.02, 19.081], [1.647, 0.806, 24.665], [6.9, 7.801, 24.669], [5.807, 10.022, 19.035], [5.524, 4.3, 23.195], [0.276, 4.303, 23.193], [8.193, 6.049, 24.293], [8.205, 4.126, 20.424], [6.996, 2.57, 20.67], [3.083, 5.478, 18.275], [1.975, 6.044, 20.599], [2.97, 7.757, 20.4], [4.09, 4.299, 24.719], [5.524, 0.798, 23.196], [9.337, 0.802, 24.721], [3.029, 0.837, 21.044], [1.685, 9.551, 22.711], [0.487, 7.816, 21.04], [9.34, 4.301, 24.719], [0.471, 0.23, 16.172], [8.546, 6.408, 19.417], [9.656, 2.554, 22.903], [5.731, 2.486, 19.122], [5.699, 4.286, 21.058], [8.191, 9.549, 24.294], [9.661, 9.554, 22.905], [4.408, 2.549, 22.905], [6.955, 9.66, 20.56], [0.535, 4.257, 21.038], [6.934, 6.052, 22.71], [9.659, 6.052, 22.9], [6.738, 8.394, 17.147], [1.724, 2.523, 20.552], [0.508, 0.778, 20.982], [6.91, 5.943, 20.489], [8.19, 2.551, 24.296], [4.409, 9.548, 22.903], [6.936, 9.546, 22.712], [6.899, 4.303, 24.666], [1.649, 7.8, 24.662], [4.395, 0.89, 19.571], [1.685, 6.048, 22.707], [10.016, 7.788, 19.219], [5.306, 0.104, 15.936], [4.41, 6.049, 22.903], [0.273, 0.805, 23.195], [5.748, 0.84, 21.169], [8.518, 0.621, 17.556], [3.092, 2.429, 18.96], [9.678, 0.585, 19.176], [9.774, 4.477, 19.212], [9.341, 7.799, 24.715], [9.096, 4.409, 17.421], [0.276, 7.8, 23.19], [5.528, 7.798, 23.196], [2.94, 6.048, 24.291], [2.939, 2.551, 24.294], [4.089, 7.798, 24.719], [4.475, 4.137, 19.164], [2.941, 9.548, 24.293], [6.933, 2.55, 22.713], [6.896, 0.8, 24.666], [1.969, 9.584, 20.514], [0.586, 9.578, 18.953], [3.065, 4.335, 20.654], [7.852, 1.213, 14.693], [3.226, 4.843, 16.471], [2.907, 1.15, 16.402], [6.158, 7.795, 20.949], [4.572, 3.683, 16.934], [0.563, 8.923, 16.03], [4.22, 8.522, 14.276], [9.163, 10.234, 12.925], [9.87, 2.599, 15.93], [9.978, 7.85, 17.162], [1.925, 3.705, 15.816], [5.307, 1.879, 13.865], [7.708, 6.359, 16.456], [10.397, 8.402, 14.336], [5.808, 5.678, 18.87], [4.397, 7.958, 18.096], [9.658, 2.401, 13.171]]}, "structure_after_r2SCAN": {"cell_angstrom": [10.5, 10.5, 30.0], "elements": "O O O Si O Si Si Si O O O O O O Si O Si Si O O O O O O Si O Si O O Si Si Si O Si O O O Si Si O O O O O O O O Si O O O Si O Si O O O O O O Si O Si O Si O Si O Si O Si O O O O O O O Hf O O O O O O Hf Hf Hf O Hf O Hf O O Hf O O O O O O O O O O Hf O O Hf O O O O Hf O Hf Hf O O O O Hf O Hf O O Hf O O O Hf Hf O O Hf Hf Hf Hf O Hf Hf O O Hf O O O Nb Ba O O Nb Ba O Ba O O Ba Ba O O Ba O", "tags": "1010001111111110011110001100010101011111001110111010111000000010011100001121121121221222111112221212112112221122111122222121122111112122222122211111111111111111111", "positions_angstrom": [[5.798, 7.614, 11.557], [4.009, 0.845, 5.875], [1.4, 2.009, 11.995], [4.506, 9.771, 5.99], [3.148, 3.468, 6.343], [2.521, 4.906, 6.939], [3.463, 4.865, 9.864], [8.882, 3.013, 9.344], [7.762, 8.731, 14.695], [10.084, 6.056, 10.833], [7.433, 3.285, 9.946], [1.473, 7.174, 12.333], [2.224, 5.539, 10.621], [8.666, 7.476, 12.568], [6.736, 2.764, 11.297], [4.399, 2.02, 8.235], [7.486, 9.611, 6.182], [4.055, 1.959, 9.868], [2.943, 0.559, 13.462], [3.188, 0.781, 10.617], [5.394, 9.935, 12.673], [7.993, 0.663, 6.04], [10.472, 0.589, 6.425], [8.596, 8.468, 5.768], [5.131, 9.109, 11.372], [7.559, 6.25, 10.393], [9.773, 7.464, 6.323], [3.448, 8.718, 5.279], [9.188, 4.302, 8.453], [2.27, 0.663, 12.012], [3.411, 1.947, 6.938], [8.824, 7.051, 11.004], [0.634, 7.739, 5.434], [0.12, 2.937, 12.022], [2.069, 1.305, 7.596], [2.077, 8.52, 16.218], [1.35, 9.818, 11.817], [8.933, 8.715, 13.593], [0.976, 5.775, 11.596], [4.924, 5.374, 10.365], [2.666, 6.396, 6.231], [0.243, 10.16, 8.821], [9.19, 8.424, 10.201], [3.222, 3.312, 10.152], [0.62, 4.439, 12.47], [9.349, 5.873, 6.25], [5.658, 9.752, 9.964], [1.942, 8.405, 11.318], [1.329, 8.061, 9.87], [8.902, 1.745, 8.319], [5.364, 2.058, 10.773], [9.834, 4.478, 6.964], [3.544, 8.56, 11.325], [8.447, 1.084, 13.095], [9.952, 2.901, 10.555], [1.863, 9.152, 7.119], [10.144, 7.732, 7.9], [6.03, 9.548, 5.409], [9.42, 3.087, 6.159], [0.948, 4.583, 7.113], [9.185, 1.55, 6.719], [3.348, 5.159, 8.296], [5.979, 6.602, 10.302], [7.209, 9.273, 7.745], [2.166, 7.961, 6.005], [7.546, 1.417, 11.814], [10.453, 8.615, 9.204], [6.502, 3.703, 12.532], [1.078, 0.036, 7.481], [4.611, 9.432, 7.588], [5.838, 8.989, 8.543], [5.655, 7.423, 8.931], [-0.383, 2.35, 18.948], [8.191, 9.026, 19.618], [1.128, 4.128, 24.573], [3.686, 6.006, 15.272], [2.654, 9.833, 18.781], [3.567, 0.619, 24.622], [6.868, 9.938, 16.125], [7.7, 0.871, 20.328], [1.163, 2.381, 22.616], [0.145, 5.838, 18.988], [1.127, 0.628, 24.569], [6.38, 7.622, 24.573], [5.352, 9.861, 18.923], [5.005, 4.122, 23.099], [-0.244, 4.124, 23.097], [7.673, 5.871, 24.197], [7.667, 3.933, 20.301], [6.458, 2.395, 20.567], [2.631, 5.317, 18.047], [1.446, 5.884, 20.53], [2.48, 7.562, 20.338], [3.57, 4.121, 24.623], [5.004, 0.62, 23.1], [8.818, 0.624, 24.625], [2.511, 0.669, 20.953], [1.165, 9.372, 22.615], [-0.017, 7.652, 20.937], [8.82, 4.123, 24.623], [0.247, 0.177, 16.238], [8.063, 6.232, 19.396], [9.136, 2.376, 22.807], [5.207, 2.308, 19.012], [5.164, 4.098, 20.967], [7.671, 9.371, 24.198], [9.141, 9.376, 22.809], [3.888, 2.371, 22.81], [6.471, 9.496, 20.456], [0.01, 4.085, 20.957], [6.415, 5.873, 22.614], [9.139, 5.873, 22.804], [6.272, 8.212, 16.803], [1.207, 2.356, 20.437], [-0.003, 0.58, 20.87], [6.393, 5.748, 20.398], [7.67, 2.373, 24.2], [3.89, 9.37, 22.807], [6.416, 9.367, 22.616], [6.379, 4.125, 24.57], [1.129, 7.622, 24.567], [3.882, 0.703, 19.482], [1.166, 5.87, 22.611], [9.505, 7.596, 19.104], [5.072, 0.074, 15.733], [3.89, 5.87, 22.807], [-0.246, 0.626, 23.1], [5.229, 0.654, 21.071], [8.138, 0.413, 17.414], [2.577, 2.229, 18.851], [9.205, 0.403, 19.091], [9.253, 4.329, 19.122], [8.821, 7.621, 24.62], [8.624, 4.305, 17.315], [-0.244, 7.622, 23.095], [5.008, 7.62, 23.1], [2.42, 5.87, 24.195], [2.42, 2.372, 24.198], [3.57, 7.62, 24.624], [3.953, 3.965, 19.003], [2.421, 9.369, 24.197], [6.413, 2.371, 22.617], [6.376, 0.621, 24.57], [1.476, 9.387, 20.411], [0.122, 9.378, 18.795], [2.528, 4.175, 20.486], [7.698, 1.085, 14.531], [2.849, 4.712, 16.253], [2.68, 1.1, 16.197], [5.668, 7.622, 20.835], [4.117, 3.482, 16.804], [0.307, 8.86, 16.193], [3.943, 8.45, 14.252], [9.122, 10.133, 12.844], [9.552, 2.478, 15.916], [9.559, 7.663, 17.07], [1.543, 3.588, 15.593], [5.205, 1.813, 13.739], [7.443, 6.249, 16.038], [10.323, 8.409, 14.414], [5.304, 5.487, 18.788], [4.031, 7.754, 18.043], [9.602, 2.298, 13.15]]}, "run_times": ["melt and quench of 2 cells with the learned potential PET-MAD, 64 runs (163 atoms): 2,901 to 10,385 s each on 4 vCPUs (AMD EPYC, Intel Xeon).", "r²SCAN relaxation, 127 runs (163 atoms): 127 to 1,508 s each on 16 vCPUs (AMD EPYC, Intel Xeon).", "HSE06 single point, 4 runs (163 atoms): 476 to 915 s each on 16 vCPUs (AMD EPYC, Intel Xeon)."]}